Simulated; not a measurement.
{"formula": "MnF4", "space_group": "P2_1/c", "property": "Bader charges", "method": {"name": "r²SCAN+U+rVV10 (U = 1.7 eV on Mn), with Bader's analysis of the density", "program": "our DFT code", "known_error": "In our tests on over 100 crystals, our DFT code's and VASP's mean charges of an element differed by 0.01 e in the median, and by about 0.3 e at most, in perchlorates, where our DFT code's match a calculation with all the electrons."}, "notes": ["Sites are numbered by element in the order of the structure's list, and are given only where an element's atoms differ by 0.05 e or more.", "A Bader charge is not an oxidation state: in a salt it's usually smaller, and in an alloy it also counts how the atoms share the space.", "Our own script averages the atoms' charges, and gives any maximum of the density on a bond between two like atoms of a non-metal or metalloid to those atoms.", "The remaining notes are on the crystal's structure and ground state.", "In our tests on five chlorides and bromides, the gap in r²SCAN with a U was up to 1.5 eV too narrow. We have tested no fluoride, whose gap may be several eV too narrow.", "r²SCAN+U+rVV10 can choose the wrong magnetic order, or give one to a crystal that really has none."], "caution": "The crystal's structure or ground state is in some doubt; see the notes after the results.", "structure": {"cell": {"a": 5.308, "b": 4.704, "c": 9.39, "beta": 93.54}, "sites": [["Mn", "4e", 0.1422, 0.0254, 0.3706], ["F", "4e", 0.0613, 0.207, 0.2003], ["F", "4e", 0.163, 0.6566, 0.0463], ["F", "4e", 0.2988, 0.1838, 0.9391], ["F", "4e", 0.402, 0.6344, 0.8087]], "relaxed_in": "r²SCAN+U+rVV10 (U = 1.7 eV on Mn)", "starting_structure": "a guess, made by putting other elements into another crystal's structure, and relaxing or resizing it with learned potentials"}, "values": {"mean_charges_e": {"Mn": 2.24, "F": -0.56}, "charges_of_unlike_sites_e": {"F1": -0.64, "F2": -0.61, "F3": -0.5, "F4": -0.5}, "mean_basin_volumes_Å3": {"Mn": 6.4, "F": 13.0}}, "ground_state": {"method": "r²SCAN+U+rVV10", "program": "our DFT code", "energy_above_hull_meV_per_atom": 17, "magnetic_order": "antiferromagnetic"}, "notes_on_the_results": {"notes": ["The remaining notes are on the crystal's structure and ground state.", "The crystal's relaxation moved far from the starting structure.", "The crystal lies 17 meV per atom above another structure of this formula, one from the Materials Project in space group I4_1/a."]}, "run_times": {"this_property": ["Our DFT code, r²SCAN+U+rVV10 single point with Bader charges (40 atoms, 80 k-points, spin-polarised): 59 s on 16 vCPUs (AMD EPYC)."]}}